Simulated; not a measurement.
{"formula": "MgFe4P12", "space_group": "Im-3", "property": "electric field gradients and quadrupole couplings", "method": {"name": "r²SCAN", "program": "dft", "known_error": "In our tests on 74 crystals, none a known magnet or with a U, 83 quadrupole couplings lay typically 10% from the measured ones, but small ones can be far off, and in four salts with nearly degenerate d orbitals Fe's Mössbauer splittings were mostly 1.6 to 3 times too large."}, "notes": ["The gradients are for atoms at rest. Vzz is the tensor's principal value of largest size. A coupling is the size of eQVzz/h, for the isotope's tabulated quadrupole moment Q (Stone, IAEA, INDC(NDS)-0833, 2021).", "The remaining notes are on the crystal's structure and ground state.", "r²SCAN puts the magnetic metals Cr, Fe and Co too low in energy beside many of their compounds, so one that has been made can seem unstable, most of all where that element is among its competing phases.", "r²SCAN can give a metal moments that are too large, or that the real one lacks, and can choose the wrong order."], "caution": "Some of these results are doubtful; see the notes after them.", "structure": {"cell": {"a": 7.758}, "sites": [["Mg", "2a", 0, 0, 0], ["Fe", "8c", 0.25, 0.25, 0.25], ["P", "24g", 0, 0.147, 0.3516]], "relaxed_in": "r²SCAN", "starting_structure": "a calculated one from the Alexandria database"}, "values": {"sites": {"Mg": {"Vzz_1e21_V_per_m2": -0.03}, "Fe": {"Vzz_1e21_V_per_m2": 6.66, "asymmetry": 0.19, "Vzz_axis": "along ⟨111⟩"}, "P": {"Vzz_1e21_V_per_m2": -5.76, "asymmetry": 0.7}}}, "ground_state": {"method": "r²SCAN", "program": "dft", "energy_above_hull_meV_per_atom": 99, "magnetic_order": "ferromagnetic"}, "notes_on_the_results": {"notes": ["By Löwdin's projections, Fe's d orbitals hold 7.05 electrons, and dxy + dx²−y² − (dxz + dyz)/2 − dz² is +0.13, with z along the axis of Vzz. These counts move charge from anions to cations, so they compare only between sites with like neighbours, and to about 0.03 electron. A positive imbalance makes Vzz more positive, but uneven p orbitals, which aren't counted, often outweigh it.", "At Mg and P, a coarser mesh of k-points may change the gradient by up to a quarter, or by 0.04 × 10²¹ V/m² where it is small.", "At Mg the asymmetry comes out as 0.00, and 25Mg's coupling and highest NQR line as 0.162 and 0.049 MHz. Only Vzz is given as a value, and it shows only that the gradient is near zero, since in a metal so small a one may be mostly the k-mesh's noise.", "The gradients are those of the magnetic state, whose order, uneven filling of the orbitals or slight distortion can give a site a gradient or an asymmetry that the structure's symmetry forbids. Where it makes a site's atoms differ, the largest is given. Vzz runs from +3.56 to +6.66 at Fe and from −5.76 to −5.44 at P. An NQR line leaves out the hyperfine field of that order, which would split it.", "The remaining notes are on the crystal's structure and ground state.", "In its magnetic order, a distortion shifts atoms by up to 0.01 Å, which is averaged out in the structure that is given."]}, "run_times": {"this_property": ["r²SCAN single point with electric field gradients, 2 runs (17 atoms, spin-polarised): 58 s (8×8×8 k-mesh) and 92 s (864 k-points) on 16 vCPUs (AMD EPYC).", "r²SCAN single point (17 atoms, 8×8×8 k-mesh, spin-polarised): 63 s on 16 vCPUs (AMD EPYC).", "Together these used 57 vCPU-minutes."]}}